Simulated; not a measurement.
{"formula": "Ba8CuN2", "space_group": "C2/m", "property": "relaxed structure and formation energy", "method": {"name": "r²SCAN+rVV10", "program": "dft", "known_error": "On crystals of molecules or chains in our tests, it missed measured formation enthalpies by 0.07 eV per atom and volumes by 3% on average. Its competing phases and elements may have used any of our builds. Put on one zero, their energies agreed within 0.13 meV per atom in nine of ten, but about one magnetic run in fifty ended in another state."}, "notes": ["A learned potential took the relaxation's first steps, and DFT finished it. No distortion of lower symmetry was looked for, except any that an order of spins or orbitals brings, so the crystal may be unstable against one.", "The hull is built from a list of measured and predicted phases of these elements, in the same method. Most of those were relaxed by a learned potential and then loosely by DFT, which in a few left the potential's cell as it was.", "In our tests the cohesive energies of 22 transition metals missed by 0.4 eV per atom on average, and a compound carries its elements' errors in proportion.", "The states at the Fermi level are averaged over about 0.1 eV.", "A label such as Ba1 counts that element's sites, in the structure's order.", "The formation energy is relative to bcc Ba, fcc Cu and N₂ molecules.", "Our list of phases has no other structure of this formula, so none was compared.", "r²SCAN+rVV10 can give a metal moments that are too large, or that the real one lacks, and can choose the wrong order."], "caution": "Some of these results are doubtful; see the notes after them.", "structure": {"cell": {"a": 14.382, "b": 10.768, "c": 7.206, "beta": 90.02}, "sites": [["Ba", "4i", 0.1784, 0, 0.2972], ["Ba", "4i", 0.3607, 0, 0.7404], ["Ba", "8j", 0.1153, 0.1909, 0.7545], ["Cu", "2a", 0, 0, 0], ["N", "4i", 0.1964, 0, 0.6413]], "relaxed_in": "r²SCAN+rVV10", "before_relaxation": {"source": "a calculated one from the Alexandria database", "space_group": "C2/m", "cell": {"a": 14.612, "b": 10.947, "c": 7.259, "beta": 90.9}, "sites": [["Ba", "4i", 0.1731, 0, 0.2981], ["Ba", "4i", 0.3583, 0, 0.7389], ["Ba", "8j", 0.1155, 0.1925, 0.7568], ["Cu", "2a", 0, 0, 0], ["N", "4i", 0.1938, 0, 0.6463]]}}, "values": {"formation_energy_eV_per_atom": -0.287, "energy_above_hull_meV_per_atom": 65, "cohesive_energy_eV_per_atom": 3.15, "band_gap_eV": 0.0, "states_at_fermi_level_per_eV_per_atom": 0.61, "unenhanced_sommerfeld_coefficient_mJ_per_K2_per_mol_of_atoms": 1.45, "density_g_per_cm3": 3.54, "volume_Å3_per_atom": 50.73, "magnetic_order": "ferromagnetic", "kind_of_order_is_decided_in_this_method": false, "net_moment_μB_per_formula_unit": 0.62, "dimensions_of_bonding": 1, "is_polar": false, "nearest_neighbours_Å": {"Ba–N": 2.47, "Ba–Cu": 3.18}, "neighbours": {"Ba1": "1 N at 2.49 Å and 1 Cu at 3.34 Å (N–Ba–Cu 136°)", "Ba2": "1 N at 2.47 Å", "Ba3": "1 N at 2.50 Å and 1 Cu at 3.18 Å (N–Ba–Cu 84°)", "Cu": "6 Ba (4 at 3.18 and 2 at 3.34 Å)", "N": "4 Ba (1 at 2.47, 1 at 2.49 and 2 at 2.50 Å) [NBa₄ tetrahedron, angles 106 to 113°]"}, "shortest_distances_of_other_pairs_Å": {"Ba–Ba": 3.99}, "lowest_mixture_of_other_formulas": [{"formula": "Ba3N", "space_group": "P6_3/mcm", "share_of_atoms": 0.727, "formation_energy_eV_per_atom": -0.48, "structure_is_from": "the Materials Project"}, {"formula": "BaCu", "space_group": "P6_3/mmc", "share_of_atoms": 0.182, "formation_energy_eV_per_atom": -0.016, "structure_is_from": "the Materials Project"}, {"formula": "Ba", "share_of_atoms": 0.091}], "energy_above_that_mixture_meV_per_atom": 65}, "notes_on_the_results": {"notes": ["The strongest bonds, judged by their lengths, form chains, and the shortest contact between those is Ba–Ba at 4.48 Å.", "The magnetic order is undecided, since no order with opposed spins was tried.", "The Ba–Ba contact of 4.48 Å isn't counted as a bond, but is at most 5% longer than the bonds in Ba metal, so the crystal's bonding may well be three-dimensional after all."]}, "run_times": {"relaxation_and_ground_state": ["The learned potential PET-MAD, first guess at the structure, which DFT may not use (11 atoms): 13 s on 4 vCPUs (AMD EPYC).", "r²SCAN+rVV10 single point (11 atoms, 16 k-points, spin-polarised): 39 s on 4 vCPUs (AMD EPYC).", "r²SCAN+rVV10 single point, 3 runs (11 atoms, 72 k-points, light settings): from 7 s to 25 s (spin-polarised) on 16 vCPUs (AMD EPYC), summing to 55 s.", "r²SCAN+rVV10 relaxation, 4 runs (11 atoms): from 25 s (80 k-points, 7 steps) to 93 s (72 k-points, spin-polarised, 9 steps) on 16 vCPUs (AMD EPYC), summing to 3.8 min.", "r²SCAN+rVV10 single point with band energies (11 atoms, 180 k-points, bands at 129 k-points, spin-polarised): 72 s on 16 vCPUs (AMD EPYC).", "Together these used 98 vCPU-minutes."]}}